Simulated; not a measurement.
{"formula": "BaSnO3", "space_group": "C2/c", "property": "band gap", "method": {"name": "HSE06, without phonons or spin–orbit coupling, but for the values that name the coupling", "program": "dft", "known_error": "In our tests on crystals other than halides to which it gave 4 to 6 eV, HSE06 missed 14 measured band gaps by 0.4 eV on average, nearly always too narrow, and 28 edges of absorption by as much, either way."}, "notes": ["HSE06's band edges were sought on its k-mesh, at points where the ground state's bands lie at or near their edges, and where its own levels pointed to a narrower gap. So a place that symmetry doesn't fix is usually taken from those bands, and is only rough.", "The change that spin–orbit coupling makes to the gap is from HSE06 made self-consistent with it.", "Coordinates of k are in the reciprocal axes of the conventional cell."], "structure": {"cell": {"a": 11.538, "b": 10.498, "c": 5.513, "beta": 92.67}, "sites": [["Ba", "8f", 0.2062, 0.1089, 0.2906], ["Sn", "4e", 0, 0.4247, 0.25], ["Sn", "4e", 0, 0.7503, 0.25], ["O", "8f", 0.0937, 0.2959, 0.4479], ["O", "8f", 0.0929, 0.4267, 0.928], ["O", "8f", 0.129, 0.1321, 0.8497]], "relaxed_in": "r²SCAN", "starting_structure": "a calculated one from the Alexandria database"}, "values": {"band_gap_eV": 4.13, "gap_type": "indirect", "valence_top_at": "near k = (0.03, 0.66, 0.01)", "conduction_bottom_at": "Γ", "least_direct_gap_eV": 4.2, "least_direct_gap_at": "Γ", "band_gap_with_spin_orbit_eV": 4.12, "least_direct_gap_with_spin_orbit_eV": 4.2}, "measured": ["Measured on BaSnO3 (cubic perovskite, Pm-3m): band gap 2.95 eV (single crystal, optical transmission).", "Measured on BaSnO3 (perovskite, Pm-3m): band gap 3.1 eV.", "Measured on BaSnO3 (cubic perovskite, Pm-3m): smallest direct gap 3.57 eV (single crystal, 300 K, STEM-EELS).", "Measured on BaSnO3 (cubic perovskite, Pm-3m): smallest direct gap 3.1 eV (single crystal, optical transmission)."], "ground_state": {"method": "r²SCAN", "program": "dft", "energy_above_hull_meV_per_atom": 136, "band_gap_eV": 3.16, "band_gap_with_spin_orbit_eV": 3.16, "magnetic_order": "none"}, "notes_on_the_results": {"notes": ["The remaining notes are on the crystal's structure and ground state.", "The crystal lies 136 meV per atom above another structure of this formula, a measured one (COD 1538370) in space group Pm-3m."]}, "run_times": {"this_property": ["HSE06 single point with band energies, 2 runs (20 atoms, bands at 1 k-point): 13 s (12 k-points) and 20 s (16 k-points) on 16 vCPUs (AMD EPYC).", "HSE06+SOC single point with band energies (20 atoms, 12 k-points, bands at 1 k-point): 44 s on 32 vCPUs (AMD EPYC).", "Together these used 32 vCPU-minutes."]}}